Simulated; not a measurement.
{"formula": "Ba2Sn3O8", "space_group": "C2/m", "property": "point defect", "of": {"defect": "interstitial H"}, "method": {"name": "HSE06 supercell at one k-point, with the atoms held where r²SCAN left them after a search in PBEsol, and corrected for its size", "program": "VASP 6.6.1, with our DFT code for the band gap and the permittivities, and pydefect 0.10.1 for the correction", "known_error": "This sort of defect wasn't checked systematically, but donors' levels deeper than 0.1 eV were 0.3 eV from measured ones on average, and anion vacancies' 0.5 eV."}, "notes": ["Charges from +1 to −1 were calculated, in a supercell of 65 atoms whose images lie 10.2 Å apart. There, at one mean-value k-point, away from Γ, VASP relaxed eleven defect structures with PBEsol, and then, with r²SCAN, the best at each charge that the defect held. A relaxation stops, often at its first step in the second functional, once it is predicted to gain under 4 meV more in the first or 8 meV in the second, and that gain is counted. One that runs out of steps may have up to 50 meV left. The size correction (after Kumagai and Oba) uses a static permittivity of 9.3 to 10.4 by axis.", "VASP then ran HSE06 on three of the defect's structures and on the perfect cell, with the atoms held. Those are the states that were stable in r²SCAN or might become so, and the hybrid hasn't tested any other charge. The valence-band top is the perfect cell's highest level, moved by r²SCAN's step from its k-point to the true top, and the gap of 3.9 eV is HSE06's by our DFT code. These values leave out spin–orbit coupling, which hardly changes the ground state's gap.", "Only its likeliest places were calculated, so a lower one may have been missed. Only the nearest neighbours are listed, so longer bonds may be left out.", "The remaining notes are on the crystal's structure and ground state.", "The gap in r²SCAN is typically 20 to 30% too narrow, by our tests."], "caution": "Some of these results are doubtful; see the notes after them.", "structure": {"cell": {"a": 12.628, "b": 6.49, "c": 5.475, "beta": 110.01}, "sites": [["Ba", "4i", 0.2822, 0, 0.832], ["Sn", "2a", 0, 0, 0], ["Sn", "4h", 0, 0.2594, 0.5], ["O", "4i", 0.0914, 0, 0.4031], ["O", "4i", 0.3966, 0, 0.5215], ["O", "8j", 0.0929, 0.2169, 0.8853]], "relaxed_in": "r²SCAN", "starting_structure": "a calculated one, made by putting other elements into a structure from the Materials Project or the Crystallography Open Database and relaxing it with the learned potential PET-OMat"}, "values": {"host_band_gap_eV": 3.87, "stable_charges": [1, 0, -1], "further_charges_may_be_stable": true, "transition_levels": [{"charges": "+1/0", "above_valence_band_eV": 3.81, "below_conduction_band_eV": 0.05, "kind": "shallow donor"}, {"charges": "0/-1", "above_valence_band_eV": 3.85, "below_conduction_band_eV": 0.01}]}, "ground_state": {"method": "r²SCAN", "program": "our DFT code", "energy_above_hull_meV_per_atom": 46, "magnetic_order": "none"}, "notes_on_the_results": {"notes": ["As the Fermi level rises through the gap, the defect's charge goes from +1 to 0, then −1. (+1/0) is shallow: no deeper state of its electron was found, and a hydrogen-like model with a calculated band mass of 0.37 free-electron masses binds it by roughly 0.052 eV. (0/−1) lies 3.85 eV above the valence-band top and 0.01 eV below the conduction-band bottom.", "Counting from the valence-band top, the study from r²SCAN's energies, in the same gap, has (+1/0) at 3.59 eV. That study's energy at a charge of 0 isn't plain r²SCAN's, whose self-interaction tends to spread a carrier. The trapped electron's energy is taken from its orbital, as calculated in the same structure without that carrier. Not all of that study's levels are settled.", "At a charge of +1, it has 1 O at 0.97 Å. At a charge of −1, it has 1 Sn at 1.77 Å and 1 Ba at 2.59 Å, and one O atom has moved 0.9 Å away from it.", "No starting structure put a second electron into the first one's distortion, so a state with two may lie lower than any here, which would deepen its level or add one.", "A shallow level's depth isn't the hybrid's own, since the model takes its mass and permittivity from the study in r²SCAN. The level (0/−1) lies so near the conduction-band bottom that the charge −1 may not be stable. HSE06 often makes so wide a gap too narrow, by a few tenths of an eV or, in the widest, by over 2 eV, so levels may lie further from one edge or both than is given, and one just inside the true gap may be missed."]}, "run_times": {"this_property": ["Our DFT code, r²SCAN single point (13 atoms, 48 k-points): 6 s on 4 vCPUs (AMD EPYC 9R45).", "Our DFT code, HSE06 single point with band energies (13 atoms, 48 k-points, bands at 3 k-points): 82 s on 16 vCPUs (AMD EPYC).", "Our DFT code, r²SCAN single point with band energies (13 atoms, 100 k-points, bands at 4 k-points): 16 s on 4 vCPUs (AMD EPYC).", "Our DFT code, r²SCAN DFPT Γ-point phonons, permittivity and Born charges with their ground state (13 atoms, 48 k-points, further k-points of its own for the field's response): 29 s on 16 vCPUs (AMD EPYC).", "pydefect, finite-size charge corrections, 16 runs: 2 to 3 s each on 4 vCPUs (AMD EPYC), summing to 40 s.", "Its runs, timed or not, include those on the perfect crystal, and the semilocal search for the defect's structures."]}}